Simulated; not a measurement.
{"title": "Electromigration: the electrons' wind on dissolved Ag as it jumps into a vacancy of Al", "method": "Plane-wave PAW DFT, at 570 eV with a Fermi–Dirac smearing of 0.1 eV and no spin–orbit coupling, in a cell of 64 sites at the cold lattice. r²SCAN relaxed this named jump's ends, from shaken starts, and its path, by a nudged elastic band of five images, and searched its start and top for lower electronic states. Other routes through the crystal weren't searched here. On a spline through that band, and with no further relaxation, 9 images (half of them by symmetry) gave self-consistent Hamiltonians on 5×5×5 k-points, which the program projected on s, p and d orbitals on 2×2×2. The highest energy is that of a parabola through the top three. The wind is from our own script, and not from that program. It sets each Hamiltonian into the infinite crystal, solves for the scattered waves at the Fermi level (broadened by 0.06 eV) to all orders, fills them as a current would with one relaxation time for all, and sums their work on the atom and its yielding neighbours. Between images it interpolates the Hamiltonians by a cubic, and takes more points of that wherever the force peaks. PBEsol, RPBE and LAK take the same path, scaled to each one's own volume of the crystal, and start from the same spin state. This is a jump in the bulk, whereas atoms in a thin line mostly move along its boundaries and faces. LAK's energies aren't given.", "our tests": "From cells of 64 sites to ones of 108 or 125, r²SCAN's K changed by 1 to 11% for the own atoms of Al, Cu and Mo, by 9 µΩ·cm (over half of a value near zero) for Rh's, and by 40% for Ni in NiAl. From about 100 sites to twice as many, it changed by 7% for that jump and by 4% for one of Al in CuAl2. Twice as many images changed it by 2% or less for Mn in Cu and Nb in Al3Nb, by 3 and 12 µΩ·cm (17% and nearly all, of values near zero) for Ir in IrAl and Rh in RhSi, and by 6 to 48% for Co in Cu, Rh, Ir, W and Co2Si, whose electronic state seems to switch on the way. A band of 11 images changed it by at most 5% in five crooked jumps, and twice the broadening raised Mo's by 11%. On unrelaxed jumps in PBEsol, a rough second route through the program's own linear response gave the force at the top within about 15% in Cu and Al and 35% in Mo. The single relaxation time is untested, and matters most where electrons and holes nearly cancel.", "lab check": "This method missed its lab check. Against 14 firmly measured effective charges times resistivities, nearly all in noble or simple metals, the main method had the wrong sign in 1 (sodium, whose cold cell distorted), and erred by a factor of 1.7 on average, with a wrong sign counted as tenfold. Against 14 less certain ones it had the wrong sign in 4, and the factor was 3.3. In transition metals its sign was wrong in 3 of 4. Most measurements include the direct force, and laboratories differ severalfold. We found none for Ru, Mo, Rh, Ir, W or a compound.", "host": {"formula": "Al", "structure": "fcc", "space group": "Fm-3m (225)", "a, b and c in r²SCAN, Å": [3.995, 3.995, 3.995]}, "jump": {"sites": "from the Al site to another", "length, Å": 2.83, "in units of a, b and c": [0.0, 0.5, 0.5]}, "result": {"about": "K is the current's work over the whole jump, divided by the jump's length, the charge e and the current density. It's negative where the atom is pushed along the electrons' flow, towards the anode, and K over the metal's resistivity is the wind's part of this jump's effective charge Z*. The field's direct force isn't in it. An element's measured Z* combines all the jumps that carry it through the crystal, and a solute's also has the flow of vacancies around it.", "the wind's coefficient K, in µΩ·cm, for a current along the jump": {"r²SCAN": -86, "PBEsol": -91, "RPBE": -83, "LAK": -77}, "K with the Fermi level 0.05 eV lower and higher, in r²SCAN": [-85, -87], "direction": "As calculated, with the current along the jump, the wind pushes it along the electrons' flow in each method, and their range is 17% of their mean.", "the size of its mean force at 10 MA/cm², in r²SCAN, eV/µm": 0.086, "the highest energy over the start, with no current, eV": {"r²SCAN": 0.52, "PBEsol": 0.48, "RPBE": 0.39}, "rates": {"about": "The common logarithm of (kT/h) exp(−E/kT), per second, for this jump once the vacancy is there, with the highest energy as E. The prefactor is assumed, so it may be a power of ten or two off. In our tests, larger cells changed such barriers by up to 7%, or by up to about 2.5 powers of ten at 105 °C.", "105 °C": {"r²SCAN": 6.0, "PBEsol": 6.5, "RPBE": 7.7}, "400 °C": {"r²SCAN": 9.3, "PBEsol": 9.6, "RPBE": 10.2}}}, "along the path, in r²SCAN": {"the atom's progress along the jump at each image, Å": [0.06, 0.37, 0.71, 1.06, 1.41, 1.77, 2.12, 2.45, 2.76], "energy at each image, eV": [0.0, 0.08, 0.27, 0.45, 0.52, 0.45, 0.27, 0.08, 0.0], "K in each stretch between images, µΩ·cm": [-95, -85, -86, -92, -92, -86, -85, -95], "its nearest atoms in r²SCAN, Å": {"at the start": ["4 Al at 2.78", "2 Al at 2.83", "4 Al at 2.86", "1 Al at 2.92"], "at the top": ["4 Al at 2.57", "4 Al at 3.07"]}, "the whole defect's resistivity, µΩ·cm per at.%": {"by our script, with Ziman's formula, along the jump": {"at the start": 2.74, "at the middle image": 3.23}, "at the start, as a mean over directions": {"by that formula": 2.96, "by the program's own solver, in r²SCAN": 2.87}}}, "series": ["The electrons' wind on dissolved Ag in conductors for wiring", "The electrons' wind on atoms that jump 2.83 Å into a vacancy of Al"], "structures, in r²SCAN": {"crystal": {"primitive vectors, Å": [[0.0, 1.9977, 1.9977], [1.9977, 0.0, 1.9977], [1.9977, 1.9977, 0.0]], "atoms, Å": ["Al 0 0 0"], "supercell, in primitive vectors": [[4, 0, 0], [0, 4, 0], [0, 0, 4]]}, "the jump's two sites, Å": [[0.0, 0.0, 0.0], [0.0, 1.9977, 1.9977]], "the atom and its nearest at the start, from its first site": ["Ag -0.002 0.045 0.044", "Al -1.969 2.003 0.031", "Al -1.967 0.027 2.007", "Al 1.97 0.029 2.003", "Al 1.969 2.006 0.026", "Al -0.002 -1.998 2.003", "Al 0.001 2.004 -1.999", "Al -2.003 -2 -0.002", "Al 2 -0.004 -2", "Al 2.002 -2 -0.007", "Al -2.005 -0.008 -2.001", "Al 0.001 -2.018 -2.017", "Al 0.002 3.978 0.025", "Al 0 0.025 3.98", "Al -3.995 -0.004 0.001", "Al 3.999 0.002 -0.001", "Al 0 -3.994 -0.002", "Al 0 -0.002 -3.997"], "the atom and its nearest at the top, from its first site": ["Ag 0 0.999 0.999", "Al 2.127 2.025 -0.023", "Al 2.13 -0.021 2.02", "Al -2.13 2.019 -0.022", "Al -2.127 -0.027 2.021", "Al -0.003 -1.917 1.945", "Al 0.003 3.915 0.053", "Al 0.001 1.948 -1.917", "Al -0.001 0.05 3.915", "Al -1.984 2.006 3.961", "Al 1.984 -0.008 -1.963", "Al -1.985 3.963 2.009", "Al 1.985 -1.965 -0.011", "Al -1.992 -1.966 -0.009", "Al 1.992 3.964 2.006", "Al -1.993 -0.013 -1.968", "Al 1.993 2.011 3.966", "Al 0 3.972 3.971", "Al 0 -1.974 -1.973"]}, "run_times": ["r²SCAN relaxation of the perfect crystal (1 atoms): 3 s on 8 vCPUs (AMD EPYC).", "r²SCAN relaxations and nudged elastic band in the DFT code (63 atoms): 687 s on 16 vCPUs (AMD EPYC 9755).", "r²SCAN single points along a jump, with their models in local orbitals, in the DFT code (63 atoms): 701 s on 16 vCPUs (Intel Xeon).", "PBEsol stresses of the perfect crystal, for its volume, in the DFT code (1 atoms): 5 s on 8 vCPUs (AMD EPYC).", "PBEsol single points along a jump, with their models in local orbitals, in the DFT code (63 atoms): 716 s on 16 vCPUs (Intel Xeon Platinum 8375C).", "RPBE stresses of the perfect crystal, for its volume, in the DFT code (1 atoms): 6 s on 8 vCPUs (AMD EPYC).", "RPBE single points along a jump, with their models in local orbitals, in the DFT code (63 atoms): 482 s on 16 vCPUs (Intel Xeon).", "LAK stresses of the perfect crystal, for its volume, in the DFT code (1 atoms): 6 s on 8 vCPUs (AMD EPYC).", "LAK single points along a jump, with their models in local orbitals, in the DFT code (63 atoms): 644 s on 16 vCPUs (AMD EPYC 9755).", "r²SCAN residual resistivity in the DFT code (63 atoms): 104 s on 16 vCPUs (Intel Xeon 6975P-C)."]}